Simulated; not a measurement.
{"material": "amorphous Al₂Zn₂O₅ on GaN", "family": "amorphous insulators on GaN and silicon carbide", "design": {"channel": "GaN", "host": "Zn", "guest": "Al", "share": 0.5, "nitrogen": 0}, "what": "one cell of amorphous Al₂Zn₂O₅", "formula": "Al30Zn30O75", "method": "Quenched from the melt with the learned potential PET-MAD, which also gave the vibrations, and relaxed with its cell in r²SCAN (our DFT code). The gap with vibrations is from one snapshot, so its difference from the gap at rest is noisy. A gap is at Γ. It passes over one filled level for every 20 anions, and up to as many empty ones that are spread over fewer than ten atoms. The optical permittivity is from r²SCAN in VASP.", "check_against_measurements": {"summary": "Barriers for holes were compared with 18 photoemission values from three groups, mostly of simple oxides on GaN. A change of insulator within one group's values was 0.63 eV off, against 1.03 eV for predicting no change, but among the metal oxides alone it was hardly better than predicting no change. Barriers for electrons failed the same check (1.6 eV off, no better than no change), and oxynitrides, the interface's own dipole and the other properties are unchecked.", "properties": {"barrier for holes": {"bar": "missed, with an error in a change of 0.63 eV, where 0.5 was allowed and predicting no change gives 1.03", "least_change_taken_as_resolved": "0.65 eV"}}, "failed": {"barrier for electrons": "an error in a change of 1.63 eV, against a bar of 0.50 and 1.60 for predicting no change"}}, "known_limit": "Against 12 measured cases on GaN and SiC, ten of this method's conduction edges were within about 0.8 eV, as often high as low. MgO's was about 3 eV too low, and that of an oxide of Al and Ti 1.5 eV too high. So a change in the barrier for electrons between insulators was no better than predicting none.", "caveats": ["By our own rule, a cell is partly crystallised if its cations' strongest Bragg peak is over half a perfect crystal's. Glassy ones have 0.15 to 0.4 of it, and some lie between.", "The hybrid's gaps of these glasses can miss those of real films by about 2 eV either way. Silica's is 9.9 eV against a measured 8.9 (Afanas'ev and Stesmans, 2000), and MgO's barriers on GaN are 2.3 eV for holes and 0.1 for electrons, against a measured 1.2 and 2.8 (Supardan and colleagues, 2019)."], "quench_ps": 14.4, "partly_crystallised": false, "density_g_cm3": 3.783, "optical_permittivity_zz": 3.02, "gap_ev": {"r2scan": 2.666, "hse06": 3.89, "dielectric_dependent_pbe0": 5.435, "dielectric_dependent_pbe0_with_vibrations": 5.326}, "cations": {"Al": {"anions_around": 4.233, "median_bond_angstrom": 1.778}, "Zn": {"anions_around": 3.533, "median_bond_angstrom": 1.958}}, "largest_force_left_ev_angstrom": 0.048, "structure_from_learned_potential": {"lattice_angstrom": [[12.055, 0.0, 0.0], [0.0, 12.055, 0.0], [0.0, 0.0, 12.055]], "sites_fractional": [["O", 0.2998, 0.7723, 0.7528], ["O", 0.2624, 0.4626, 0.0751], ["O", 0.5971, 0.3048, 0.8947], ["Zn", 0.6515, 0.7701, 0.3296], ["O", 0.8008, 0.4046, 0.0457], ["Al", 0.3001, 0.7934, 0.228], ["Al", 0.5379, 0.9821, 0.9224], ["O", 0.3552, 0.2893, 0.8621], ["O", 0.0638, 0.6871, 0.8232], ["O", 0.0952, 0.9382, 0.726], ["O", 0.307, 0.0496, 0.6498], ["Al", 0.5961, 0.9597, 0.4998], ["Al", 0.4797, 0.9005, 0.16], ["O", 0.0198, 0.5471, 0.1131], ["Al", 0.4846, 0.2231, 0.8628], ["Al", 0.541, 0.6804, 0.5163], ["O", 0.4748, 0.2331, 0.3422], ["Al", 0.01, 0.1675, 0.4601], ["O", 0.4863, 0.0458, 0.1925], ["Zn", 0.4008, 0.8435, 0.4249], ["Al", 0.6271, 0.6192, 0.7238], ["O", 0.1383, 0.4458, 0.8527], ["Zn", 0.5956, 0.8473, 0.7421], ["O", 0.435, 0.9441, 0.8237], ["O", 0.7804, 0.5974, 0.7213], ["Al", 0.9795, 0.0515, 0.227], ["O", 0.7217, 0.695, 0.9868], ["O", 0.0522, 0.3054, 0.4489], ["Zn", 0.8897, 0.4727, 0.1659], ["O", 0.9315, 0.5189, 0.8953], ["O", 0.9849, 0.9166, 0.4442], ["O", 0.8689, 0.149, 0.4773], ["Al", 0.1986, 0.1547, 0.6516], ["O", 0.6657, 0.1067, 0.3053], ["Zn", 0.0333, 0.785, 0.7032], ["O", 0.9377, 0.034, 0.8663], ["O", 0.937, 0.1281, 0.1103], ["Zn", 0.1081, 0.6341, 0.4838], ["Zn", 0.0009, 0.9728, 0.5952], ["Al", 0.3282, 0.5949, 0.0723], ["Zn", 0.2916, 0.4184, 0.7998], ["Zn", 0.0805, 0.2926, 0.7995], ["Zn", 0.349, 0.3138, 0.3753], ["O", 0.5636, 0.5581, 0.6042], ["O", 0.3087, 0.6752, 0.9544], ["Al", 0.5125, 0.0952, 0.326], ["Zn", 0.7845, 0.7972, 0.5824], ["O", 0.157, 0.7251, 0.598], ["O", 0.4759, 0.5903, 0.0914], ["O", 0.2504, 0.8284, 0.3598], ["O", 0.8817, 0.4422, 0.5159], ["O", 0.6439, 0.7396, 0.6305], ["O", 0.8159, 0.7775, 0.3312], ["Al", 0.0364, 0.2083, 0.045], ["O", 0.1508, 0.9071, 0.934], ["Zn", 0.8617, 0.2356, 0.7015], ["O", 0.1456, 0.4809, 0.514], ["Al", 0.8509, 0.9076, 0.3887], ["O", 0.8891, 0.8749, 0.6764], ["Al", 0.0405, 0.5476, 0.8018], ["Zn", 0.6067, 0.3104, 0.2855], ["Zn", 0.1823, 0.9605, 0.0816], ["O", 0.1307, 0.1081, 0.9949], ["O", 0.4439, 0.7812, 0.2501], ["Zn", 0.1026, 0.6234, 0.217], ["O", 0.5471, 0.9597, 0.6363], ["O", 0.7435, 0.9312, 0.4831], ["Al", 0.2441, 0.3365, 0.1475], ["O", 0.5615, 0.818, 0.4559], ["O", 0.557, 0.3102, 0.142], ["O", 0.7529, 0.1289, 0.7163], ["Al", 0.7135, 0.0012, 0.2097], ["Al", 0.7377, 0.1689, 0.4243], ["O", 0.0753, 0.945, 0.2044], ["O", 0.5788, 0.623, 0.3766], ["Al", 0.0703, 0.2998, 0.2963], ["Zn", 0.6904, 0.8467, 0.0123], ["O", 0.1513, 0.1443, 0.7922], ["Zn", 0.4099, 0.7782, 0.8756], ["O", 0.7321, 0.999, 0.0653], ["Zn", 0.1059, 0.4659, 0.0136], ["O", 0.6214, 0.5153, 0.8345], ["Zn", 0.5114, 0.6276, 0.2392], ["O", 0.221, 0.3399, 0.2925], ["Al", 0.8415, 0.4089, 0.3778], ["Al", 0.8773, 0.3872, 0.9236], ["Al", 0.2924, 0.6762, 0.6417], ["O", 0.4728, 0.9997, 0.4231], ["O", 0.5455, 0.7095, 0.8203], ["O", 0.031, 0.6665, 0.3499], ["O", 0.8017, 0.351, 0.8068], ["Zn", 0.5214, 0.413, 0.5728], ["O", 0.8244, 0.5394, 0.3104], ["O", 0.3162, 0.2278, 0.0926], ["O", 0.9982, 0.5223, 0.6661], ["O", 0.0988, 0.3048, 0.1338], ["O", 0.522, 0.874, 0.0197], ["Al", 0.0863, 0.0186, 0.8591], ["Zn", 0.2465, 0.907, 0.6972], ["O", 0.3843, 0.4016, 0.4994], ["Al", 0.8666, 0.5573, 0.6119], ["Zn", 0.6578, 0.3477, 0.0364], ["O", 0.3204, 0.9007, 0.1337], ["Al", 0.8838, 0.6575, 0.3718], ["Zn", 0.8088, 0.6199, 0.883], ["O", 0.6234, 0.3258, 0.6605], ["Zn", 0.8588, 0.0463, 0.9959], ["O", 0.506, 0.1546, 0.7335], ["Zn", 0.8089, 0.9854, 0.7717], ["O", 0.0957, 0.103, 0.5583], ["O", 0.7271, 0.3147, 0.3845], ["O", 0.9869, 0.292, 0.9368], ["O", 0.8706, 0.6688, 0.5191], ["O", 0.6298, 0.8821, 0.2168], ["O", 0.2983, 0.5288, 0.6812], ["O", 0.4923, 0.1151, 0.9593], ["O", 0.231, 0.3, 0.6453], ["O", 0.9377, 0.3616, 0.2781], ["Al", 0.2645, 0.4267, 0.5772], ["Al", 0.63, 0.1755, 0.6539], ["Al", 0.0239, 0.4007, 0.5605], ["O", 0.6318, 0.128, 0.517], ["Zn", 0.1855, 0.7584, 0.8965], ["Zn", 0.1068, 0.8833, 0.3521], ["O", 0.3941, 0.7077, 0.5408], ["Zn", 0.4658, 0.1806, 0.1091], ["O", 0.6685, 0.9396, 0.8567], ["O", 0.9964, 0.2978, 0.6654], ["O", 0.8497, 0.9957, 0.2714], ["O", 0.0432, 0.1496, 0.3149], ["O", 0.2514, 0.6642, 0.1814], ["Al", 0.662, 0.3834, 0.792], ["Zn", 0.2617, 0.1876, 0.9457], ["Al", 0.44, 0.0273, 0.703], ["Zn", 0.5761, 0.6228, 0.9624]]}, "structure_after_r2scan": {"lattice_angstrom": [[11.893, 0.119, 0.105], [0.119, 11.942, -0.192], [0.105, -0.192, 12.276]], "sites_fractional": [["O", 0.3013, 0.7702, 0.7537], ["O", 0.2556, 0.4625, 0.0717], ["O", 0.5944, 0.312, 0.8989], ["Zn", 0.6529, 0.7662, 0.3248], ["O", 0.7982, 0.4089, 0.0504], ["Al", 0.3005, 0.7939, 0.2262], ["Al", 0.5419, 0.9828, 0.9232], ["O", 0.3524, 0.2896, 0.8673], ["O", 0.0574, 0.6901, 0.8227], ["O", 0.0942, 0.9389, 0.7241], ["O", 0.3081, 0.0456, 0.6511], ["Al", 0.5939, 0.9617, 0.4993], ["Al", 0.4779, 0.8992, 0.1563], ["O", 0.016, 0.5408, 0.1181], ["Al", 0.4852, 0.2249, 0.8691], ["Al", 0.5434, 0.6784, 0.5117], ["O", 0.4695, 0.2339, 0.34], ["Al", 0.0116, 0.1641, 0.4585], ["O", 0.4899, 0.0436, 0.1945], ["Zn", 0.4005, 0.8425, 0.4251], ["Al", 0.6264, 0.6213, 0.7179], ["O", 0.1375, 0.4486, 0.8489], ["Zn", 0.5995, 0.851, 0.7406], ["O", 0.4367, 0.9474, 0.826], ["O", 0.7811, 0.6053, 0.722], ["Al", 0.9793, 0.0501, 0.2234], ["O", 0.7177, 0.6918, 0.9903], ["O", 0.055, 0.3023, 0.4493], ["Zn", 0.8867, 0.467, 0.1744], ["O", 0.9297, 0.5213, 0.8955], ["O", 0.9861, 0.9206, 0.4412], ["O", 0.8677, 0.1529, 0.4771], ["Al", 0.1982, 0.1534, 0.6511], ["O", 0.6643, 0.1049, 0.3104], ["Zn", 0.0304, 0.7858, 0.7046], ["O", 0.9373, 0.0377, 0.8684], ["O", 0.9368, 0.1259, 0.1104], ["Zn", 0.1108, 0.6326, 0.4856], ["Zn", 0.0033, 0.9716, 0.5937], ["Al", 0.3266, 0.5929, 0.0666], ["Zn", 0.2915, 0.4133, 0.7948], ["Zn", 0.0769, 0.2936, 0.8018], ["Zn", 0.3432, 0.3216, 0.3741], ["O", 0.5718, 0.5561, 0.5957], ["O", 0.3096, 0.6748, 0.9531], ["Al", 0.509, 0.0946, 0.3277], ["Zn", 0.7821, 0.8031, 0.5787], ["O", 0.1588, 0.7246, 0.6002], ["O", 0.476, 0.5857, 0.085], ["O", 0.2528, 0.8303, 0.3583], ["O", 0.8811, 0.442, 0.5183], ["O", 0.642, 0.7406, 0.6254], ["O", 0.8199, 0.7746, 0.3309], ["Al", 0.0348, 0.2088, 0.0473], ["O", 0.1542, 0.9086, 0.9272], ["Zn", 0.8624, 0.2377, 0.6973], ["O", 0.1494, 0.4778, 0.518], ["Al", 0.8524, 0.908, 0.3856], ["O", 0.8893, 0.8767, 0.6719], ["Al", 0.0373, 0.549, 0.7997], ["Zn", 0.6047, 0.3111, 0.2898], ["Zn", 0.1826, 0.9579, 0.0744], ["O", 0.1332, 0.1102, 0.9907], ["O", 0.4467, 0.7807, 0.243], ["Zn", 0.1051, 0.6149, 0.2182], ["O", 0.5486, 0.9618, 0.6356], ["O", 0.7432, 0.9335, 0.4802], ["Al", 0.2392, 0.3406, 0.1489], ["O", 0.5628, 0.8167, 0.4529], ["O", 0.56, 0.3105, 0.1483], ["O", 0.756, 0.1288, 0.7124], ["Al", 0.7128, 0.0003, 0.2104], ["Al", 0.7337, 0.17, 0.4288], ["O", 0.0773, 0.9408, 0.199], ["O", 0.5765, 0.6199, 0.3678], ["Al", 0.0692, 0.2971, 0.2984], ["Zn", 0.6891, 0.8418, 0.0315], ["O", 0.1475, 0.1452, 0.7886], ["Zn", 0.409, 0.7816, 0.8758], ["O", 0.7296, 0.0007, 0.0681], ["Zn", 0.1001, 0.4693, 0.006], ["O", 0.6168, 0.5181, 0.8254], ["Zn", 0.5121, 0.6234, 0.2315], ["O", 0.2172, 0.3506, 0.2921], ["Al", 0.836, 0.4079, 0.3841], ["Al", 0.8754, 0.3913, 0.9288], ["Al", 0.2954, 0.6732, 0.6421], ["O", 0.4708, 0.9998, 0.4223], ["O", 0.5481, 0.7149, 0.8168], ["O", 0.0348, 0.6541, 0.3535], ["O", 0.8027, 0.349, 0.814], ["Zn", 0.5288, 0.4083, 0.5705], ["O", 0.8199, 0.5371, 0.3175], ["O", 0.3177, 0.2295, 0.0963], ["O", 0.9974, 0.5239, 0.666], ["O", 0.0963, 0.2982, 0.1422], ["O", 0.5214, 0.8757, 0.0171], ["Al", 0.088, 0.0212, 0.8563], ["Zn", 0.2471, 0.903, 0.6935], ["O", 0.3899, 0.3994, 0.5004], ["Al", 0.8669, 0.5618, 0.6114], ["Zn", 0.6533, 0.3535, 0.039], ["O", 0.3195, 0.901, 0.1347], ["Al", 0.8861, 0.6542, 0.3749], ["Zn", 0.8057, 0.625, 0.8795], ["O", 0.626, 0.3239, 0.6645], ["Zn", 0.8563, 0.044, 0.9964], ["O", 0.5069, 0.1556, 0.7402], ["Zn", 0.8111, 0.9884, 0.773], ["O", 0.0977, 0.1012, 0.5556], ["O", 0.7188, 0.3168, 0.3934], ["O", 0.9918, 0.3002, 0.9453], ["O", 0.8718, 0.6702, 0.5193], ["O", 0.6364, 0.8743, 0.2085], ["O", 0.3028, 0.5272, 0.6825], ["O", 0.4956, 0.1184, 0.9631], ["O", 0.2371, 0.2983, 0.6472], ["O", 0.932, 0.355, 0.2838], ["Al", 0.2687, 0.4237, 0.5799], ["Al", 0.6295, 0.1725, 0.6562], ["Al", 0.0257, 0.3996, 0.5617], ["O", 0.6268, 0.1289, 0.5195], ["Zn", 0.1853, 0.7551, 0.8898], ["Zn", 0.1098, 0.8923, 0.3467], ["O", 0.3949, 0.7064, 0.54], ["Zn", 0.4686, 0.1804, 0.1149], ["O", 0.6719, 0.9434, 0.8541], ["O", 0.999, 0.2995, 0.6661], ["O", 0.8505, 0.9922, 0.2691], ["O", 0.0449, 0.1445, 0.3147], ["O", 0.2517, 0.6641, 0.1787], ["Al", 0.6617, 0.3824, 0.7945], ["Zn", 0.2644, 0.1904, 0.9517], ["Al", 0.4401, 0.0284, 0.7083], ["Zn", 0.5723, 0.6229, 0.955]]}, "run_times": ["r²SCAN and HSE06 on the channel's crystal in our DFT code (4 atoms): 11 s on 16 vCPUs (Intel Xeon).", "melt, quench and vibrations of the glass with PET-MAD, 6 runs (135 atoms): 1,698 to 4,208 s each on 4 vCPUs (AMD EPYC, Intel Xeon).", "r²SCAN relaxation of the glass in our DFT code, 6 runs (135 atoms): 118 to 865 s each on 16 vCPUs (AMD EPYC, Intel Xeon).", "levels of the glass in our DFT code, once with HSE06 and twice with dielectric-dependent PBE0, 6 runs (135 atoms): 339 to 530 s each on 16 vCPUs (AMD EPYC).", "melt and quench of the insulator on the channel with PET-MAD, 10 runs (312 atoms): 685 to 1,460 s each on 16 vCPUs (AMD EPYC, Intel Xeon).", "r²SCAN relaxation of the stack in our DFT code, 10 runs (402 atoms): 312 to 568 s each on 16 vCPUs (AMD EPYC, Intel Xeon)."]}